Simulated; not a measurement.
{"formula": "Zn13Al3", "space_group": "Amm2", "property": "relaxed structure and formation energy", "method": {"name": "r²SCAN", "program": "dft", "known_error": "On alloys and other crystals with few anions or none in our tests, it missed measured formation enthalpies by 0.05 eV per atom and volumes by 1.5% on average. Its competing phases and elements may have used any of our builds. Put on one zero, their energies agreed within 0.13 meV per atom in nine of ten, but about one magnetic run in fifty ended in another state."}, "notes": ["A learned potential took the relaxation's first steps, and DFT finished it. No distortion of lower symmetry was looked for, except any that an order of spins or orbitals brings, so the crystal may be unstable against one.", "The hull is built from a list of measured and predicted phases of these elements, in the same method. Most of those were relaxed by a learned potential and then loosely by DFT, which in a few left the potential's cell as it was.", "The states at the Fermi level are averaged over about 0.1 eV.", "A label such as Zn1 counts that element's sites, in the structure's order.", "The formation energy is relative to hcp Zn and fcc Al."], "caution": "Some of these results are doubtful; see the notes after them.", "structure": {"cell": {"a": 5.438, "b": 9.583, "c": 9.088}, "sites": [["Zn", "2a", 0, 0, 0.0072], ["Zn", "2a", 0, 0, 0.5004], ["Zn", "2b", 0.5, 0, 0.5], ["Zn", "4c", 0.2484, 0, 0.2558], ["Zn", "4d", 0, 0.2492, 0.1651], ["Zn", "4e", 0.5, 0.2503, 0.1658], ["Zn", "8f", 0.2491, 0.2495, 0.4156], ["Al", "2b", 0.5, 0, 0.0082], ["Al", "4c", 0.2494, 0, 0.7518]], "relaxed_in": "r²SCAN", "before_relaxation": {"source": "a calculated one from the Alexandria database", "space_group": "Amm2", "cell": {"a": 5.208, "b": 9.846, "c": 9.92}, "sites": [["Zn", "2a", 0, 0, 0], ["Zn", "2a", 0, 0, 0.4892], ["Zn", "2b", 0.5, 0, 0.4903], ["Zn", "4c", 0.2495, 0, 0.2485], ["Zn", "4d", 0, 0.2471, 0.2431], ["Zn", "4e", 0.5, 0.247, 0.2427], ["Zn", "8f", 0.2494, 0.2483, 0.4926], ["Al", "2b", 0.5, 0, 0.0032], ["Al", "4c", 0.2499, 0, 0.7407]]}}, "values": {"formation_energy_eV_per_atom": 0.049, "energy_above_hull_meV_per_atom": 49, "cohesive_energy_eV_per_atom": 1.82, "band_gap_eV": 0.0, "states_at_fermi_level_per_eV_per_atom": 0.27, "unenhanced_sommerfeld_coefficient_mJ_per_K2_per_mol_of_atoms": 0.65, "density_g_per_cm3": 6.53, "volume_Å3_per_atom": 14.8, "magnetic_order": "none", "dimensions_of_bonding": 3, "is_polar": true, "nearest_neighbours_Å": {"Zn–Zn": 2.6, "Zn–Al": 2.63}, "neighbours": {"Zn1": "8 Zn (2 at 2.63, 2 at 2.79 and 4 at 2.88 Å) and 4 Al (2 at 2.69 and 2 at 2.72 Å) [anticuboctahedron]", "Zn2 and Zn3": "10 Zn at 2.60 to 2.86 Å and 2 Al at 2.66 Å [anticuboctahedron]", "Zn4": "11 Zn at 2.60 to 2.88 Å and 1 Al at 2.63 Å [anticuboctahedron]", "Zn5 and Zn7": "10 Zn at 2.64 to 2.88 Å and 2 Al at 2.82 to 2.89 Å [anticuboctahedron]", "Zn6": "9 Zn at 2.65 to 2.88 Å and 3 Al (1 at 2.79 and 2 at 2.86 Å) [anticuboctahedron]", "Al1": "10 Zn at 2.63 to 2.89 Å and 2 Al at 2.70 Å [anticuboctahedron]", "Al2": "9 Zn at 2.66 to 2.87 Å and 3 Al (1 at 2.70, 1 at 2.71 and 1 at 2.73 Å) [anticuboctahedron]"}, "lowest_mixture_of_other_formulas": [{"formula": "Zn", "share_of_atoms": 0.812}, {"formula": "Al", "share_of_atoms": 0.188}], "energy_above_that_mixture_meV_per_atom": 49}, "notes_on_the_results": {"notes": ["The crystal's relaxation moved far from the starting structure.", "Another structure of this formula, one from Alexandria in space group Amm2 too but with its atoms arranged differently, lies 7 meV per atom above the crystal.", "No lower state came from starting with parallel spins."]}, "run_times": {"relaxation_and_ground_state": ["The learned potential PET-MAD, first guess at the structure, which DFT may not use (16 atoms): 15 s on 4 vCPUs (AMD EPYC).", "r²SCAN single point, 2 runs (16 atoms): 14 s (128 k-points, light settings) and 28 s (48 k-points, spin-polarised) on 4 vCPUs (AMD EPYC).", "r²SCAN single point, 3 runs (16 atoms): from 10 s (128 k-points, spin-polarised, light settings) to 18 s (360 k-points) on 16 vCPUs (AMD EPYC), summing to 44 s.", "r²SCAN relaxation, 3 runs (16 atoms): from 11 s (160 k-points, 2 steps) to 48 s (360 k-points, 10 steps) on 16 vCPUs (AMD EPYC), summing to 1.8 min.", "r²SCAN single point with band energies (16 atoms, 180 k-points, bands at 171 k-points): 29 s on 16 vCPUs (AMD EPYC).", "Together these used 52 vCPU-minutes."]}}